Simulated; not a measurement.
{"formula": "Ta5Al3B", "space_group": "P6_3/mcm", "property": "Bader charges", "method": {"name": "r²SCAN, with Bader's analysis of the density", "program": "our DFT code", "known_error": "In our tests on over 100 crystals, our DFT code's and VASP's mean charges of an element differed by 0.01 e in the median, and by about 0.3 e at most, in perchlorates, where our DFT code's match a calculation with all the electrons."}, "notes": ["Sites are numbered by element in the order of the structure's list, and are given only where an element's atoms differ by 0.05 e or more.", "A Bader charge is not an oxidation state: in a salt it's usually smaller, and in an alloy it also counts how the atoms share the space.", "Our own script averages the atoms' charges, and gives any maximum of the density on a bond between two like atoms of a non-metal or metalloid to those atoms.", "Electrons between the atoms, as in an electride, count as an atom's unless the density has a maximum there.", "The values leave out spin–orbit coupling."], "values": {"mean_charges_e": {"Ta": 0.42, "Al": -0.17, "B": -1.59}, "charges_of_unlike_sites_e": {"Ta1": -0.11, "Ta2": 0.78}, "mean_basin_volumes_Å3": {"Ta": 17.2, "Al": 14.2, "B": 11.9}}, "structure": {"cell": {"a": 7.817, "c": 5.302}, "sites": [["Ta", "4d", "1/3", "2/3", 0], ["Ta", "6g", 0.2414, 0, 0.25], ["Al", "6g", 0.596, 0, 0.25], ["B", "2b", 0, 0, 0]], "relaxed_in": "r²SCAN", "starting_structure": "a calculated one from the Open Quantum Materials Database"}, "ground_state": {"method": "r²SCAN", "program": "our DFT code", "energy_above_hull_meV_per_atom": 0, "magnetic_order": "none"}, "run_times": {"this_property": ["Our DFT code, r²SCAN single point with Bader charges (18 atoms, 490 k-points): 26 s on 16 vCPUs (AMD EPYC)."]}}